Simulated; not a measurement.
{"step": "OH* → H* + O*", "face": "Mo(111)", "about": "Part of a network of reactions for the thermal atomic layer deposition of Mo on itself. The slab was cut from the crystal at rev-vdW-DF2's lattice (a = 3.149 Å), and is 9.7 Å thick, with its lowest 50% of atoms held. In rev-vdW-DF2 its surface energy is 8% above that of the lowest face that was tried, (110). In rev-vdW-DF2's tests of this slab with Cl, CO and an adatom, a finer k-mesh than the energies' moved an energy of adsorption by up to 0.03 eV (1.5%), a wider cell (where the site was the same) by 0.010 eV (0.6%), and more held layers by 0.06 eV (3.7%), where the percentages are of those energies' mean size.", "method": "Plane-wave PAW DFT in our DFT code. rev-vdW-DF2 made the structures and vibrations, from starts that learned potentials proposed, and r²SCAN+rVV10, optB88-vdW and RPBE are single points on those structures. optB88-vdW is close kin to rev-vdW-DF2, so their agreement shows little, and RPBE has no dispersion, so it binds large fragments too weakly. A star marks what is adsorbed. Each fragment is alone in its cell on a clean face, where a film that grows is crowded and rough. Energies are electronic, with no zero-point energy unless they say so. The slab is Mo84, with its lowest 42 atoms held, in a cell of 1.20 nm² by 25 Å, with a dipole correction. Its k-mesh is 2×2 shifted for structures and 3×3 shifted for energies, which are extrapolated from a Gaussian smearing of 0.2 eV. Each energy had a search for lower electronic states. rev-vdW-DF2's also tested for a magnet, and the other methods have spin only where it found one. Wavenumbers are with the slab held still, so by the reduced mass the stretch of a bond to one of its atoms is too low, by up to about half where that atom is much the lighter. Reactants and products are each at their lowest found, and apart, from runs that aren't among those timed here. Atoms count as bonded within 1.22 times the sum of their covalent radii plus 0.1 Å, and hollows of different stacking aren't told apart.", "search": "The learned potential PET-MAD began 18 scans and 40 guesses with the bonds half made, and refined the lowest, which it also tried at 24 other places. Another learned potential climbed from 32 copies of the lowest tops. DFT tried 2 of the lowest paths, and a lower one may exist. Moves between sites and conformers are taken to be faster than the step. One calculator jumped between all these structures, which is the likely cause of any warning on its trajectory's energy.", "known_errors": ["Against 15 barriers of small molecules on Ru, Rh, Ir and NiAl, derived from measurements (three are those of functionals that match molecular beams, one of them RPBE), the mean absolute error was 0.41 eV (46% of the mean size) in rev-vdW-DF2, 0.50 (55%) in r²SCAN+rVV10, 0.35 (39%) in optB88-vdW and 0.16 (18%) in RPBE. On average rev-vdW-DF2 put the 7 from the gas 0.56 eV (77%) too low, the 5 splittings on the surface 0.29 eV (31%) too low and the 3 recombinations 0.28 eV (22%) too high. In rev-vdW-DF2, 29 differences between them of over 0.2 eV (0.87 on average) were 58% off, and 86% had the right sign. So rev-vdW-DF2 missed our pass mark (0.2 eV and 25%, with differences under 50% off and 85% right in sign). RPBE met it. Trends between faces are barely tested. No measured case had a halogen, a precursor or a large ligand, or was on Mo or a silicide.", "A random 162 steps were searched again on PET-MAD alone, about three times as hard and from another seed. In rev-vdW-DF2 its top was over 0.1 eV lower (about 14% of a typical barrier) in 24, and that much higher in 11. Only 10 of the lower ones were converged saddles that lead to the products, and those were at most 0.5 eV lower.", "As a test of the program alone, VASP made r²SCAN+rVV10 single points on the same structures for 1099 steps of smaller fragments without spin. Its barriers differed from our DFT code's by a mean 0.004 eV (0.6% of their mean size), and by at most 0.03."], "outcome": "The top is a saddle that was converged on DFT's forces, with a negative curvature along its mode. DFT relaxations from its two sides gave the structures before and after it. Those could stop at 0.05 eV/Å, so either may be a shelf and no true minimum.", "top_above_the_reactants_eV": {"rev-vdW-DF2": 0.87, "r²SCAN+rVV10": 0.98, "optB88-vdW": 0.94, "RPBE": 1.01, "range": "0.14 eV, 15% of their mean size (0.11 eV without RPBE)"}, "reaction_energy_eV": {"rev-vdW-DF2": -0.62, "r²SCAN+rVV10": -0.64, "optB88-vdW": -0.6, "RPBE": -0.4, "range": "0.24 eV, 42% of their mean size (0.04 eV without RPBE)", "signs": "agree"}, "rates": {"about": "By transition-state theory, at kT/h over the highest in free energy of the top and the two sides, with no tunnelling, diffusion or count of equivalent paths. Where two fragments meet, a constant is per site, and is to be multiplied by both coverages. The adsorbate's atoms vibrate harmonically on a rigid slab, with imaginary modes and those under 50 cm⁻¹ raised to that, which understates the entropy of what is loosely bound.", "°C": [200, 300, 400], "forward": {"rev-vdW-DF2_zero_point_change_to_the_top_eV": -0.19, "rev-vdW-DF2_prefactor_over_the_top_at_300_°C_per_s": "8.0e+12", "log10_rate_constant_per_s": {"rev-vdW-DF2": [5.6, 7.0, 7.9], "r²SCAN+rVV10": [4.5, 6.0, 7.1], "optB88-vdW": [5.0, 6.4, 7.4], "RPBE": [4.2, 5.7, 6.8], "range": [1.4, 1.3, 1.1], "range_without_RPBE": [1.1, 1.0, 0.8]}}, "backward": {"rev-vdW-DF2_zero_point_change_to_the_top_eV": -0.07, "rev-vdW-DF2_prefactor_over_the_top_at_300_°C_per_s": "1.7e+13", "log10_rate_constant_per_s": {"rev-vdW-DF2": [-1.9, 0.8, 2.7], "r²SCAN+rVV10": [-3.3, -0.3, 1.7], "optB88-vdW": [-2.4, 0.4, 2.3], "RPBE": [-1.1, 1.5, 3.3], "range": [2.2, 1.8, 1.6], "range_without_RPBE": [1.4, 1.1, 1.0]}}}, "in_rev-vdW-DF2": {"apart": {"OH*": "O to 2 Mo", "H*": "H to 2 Mo", "O*": "O to 4 Mo"}, "along_the_path": {"before": {"eV_against_the_top_on_the_structures_mesh": -0.85, "parting_O1–H2_Å": 0.98, "bonded": "O to 2 Mo"}, "top": {"eV_against_the_top_on_the_structures_mesh": 0.0, "parting_O1–H2_Å": 1.35, "bonded": "O to 3 Mo; H to 2 Mo"}, "after": {"eV_against_the_top_on_the_structures_mesh": -1.51, "parting_O1–H2_Å": 3.05, "bonded": "O to 4 Mo; H to 2 Mo"}}, "at_the_top": {"bonds_to_the_slab_Å": {"O1–Mo(s)": [2.09, 2.21, 2.37], "H2–Mo(s)": [2.12, 2.12]}, "bader_charge_e": -1.02, "bader_charges_e": {"O1": -1.07, "H2": 0.05}, "work_function_eV": {"clean": 4.27, "with_it": 4.33}, "d_band_centre_of_the_bonded_atoms_when_clean_eV": -0.17, "largest_move_of_a_slab_atom_Å": 0.17, "wavenumbers_cm-1": "1430i 150 193 437 710 931", "structure_Å": "O1 0.00 0.00 0.88; H2 1.27 0.27 0.49; Mo(s) -1.35 0.30 -0.69; Mo(s) 0.44 2.17 0.03; Mo(s) -0.31 -2.03 0.05; Mo(s) 1.31 -0.22 -1.57"}}, "run_times": ["a search for a fragment's poses with the learned potential PET-MAD (86 atoms): 77 s on 16 vCPUs (AMD EPYC).", "a search for a step's saddles with the learned potential PET-MAD (86 atoms): 625 s on 16 vCPUs (Intel Xeon).", "rev-vdW-DF2 search for a saddle and its ends in our DFT code, with the learned potential PET-MAD choosing the steps (86 atoms): 3,248 s on 16 vCPUs (Intel Xeon).", "rev-vdW-DF2 relaxation of a slab in our DFT code (84 atoms): 71 s on 16 vCPUs (Intel Xeon).", "rev-vdW-DF2 single point on a slab in our DFT code, with a search for lower electronic states, 3 runs (84 to 86 atoms): 55 to 1,610 s each on 16 vCPUs (AMD EPYC, Intel Xeon).", "r²SCAN+rVV10 single point on a slab in our DFT code, with a search for lower electronic states, 2 runs (84 to 86 atoms): 183 to 745 s each on 16 vCPUs (AMD EPYC, Intel Xeon).", "optB88-vdW single point on a slab in our DFT code, with a search for lower electronic states, 2 runs (84 to 86 atoms): 81 s each on 16 vCPUs (AMD EPYC, Intel Xeon).", "RPBE single point on a slab in our DFT code, with a search for lower electronic states, 2 runs (84 to 86 atoms): 82 to 168 s each on 16 vCPUs (Intel Xeon).", "searches for saddles and their ends with a learned potential, and not DFT (86 atoms): 17 s on one shared H100.", "rev-vdW-DF2 force constants of an adsorbate by finite differences in our DFT code (86 atoms): 200 s on 16 vCPUs (AMD EPYC)."]}